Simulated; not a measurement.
{"material": "amorphous SiO₂/largely crystalline HfO₂ with an oxide layer of 75% Mg and 25% Pr", "family": "dipole layers between amorphous silica and largely crystalline hafnia", "design": {"dopant": "Mg", "codopant": "Pr", "share": 25}, "added_cations_1e14_per_cm2": {"Mg": 5.44, "Pr": 1.81}, "method": "Learned potentials made this structure. NEP89 quenched the two films, and PET-MAD relaxed them, and then, with every mass set to 25 u, melted the middle of the stack at 5000 K, held it at 3200 K for 4.5 ps, cooled it to 1400 K in 9 ps and then to 100 K, and relaxed it. r²SCAN in our DFT code at 500 eV (PAW, Γ point, dipole correction) then relaxed it for up to 12 steps, towards 0.12 eV/Å. Atoms tagged 0 stayed where the potentials put them, and those tagged 2 moved as one body. The undoped stacks' and crystalline oxides' values were calculated beforehand in our DFT code, with the same PAW files. A threshold shift is the vacuum step of a blank, which is the same stack with a layer of HfO₂, less this stack's. The learned potential is poor for open 4f shells, so it melted La in place of Pr, and only the DFT relaxation tells the two apart. There Pr is trivalent, with its 4f electrons held in the core, so their levels are left out of the gap.", "check_against_measurements": "This method missed its check: for six elements, differences between mean shifts were 0.32 V off, where 0.25 was allowed and predicting no change gives 0.44. That supports a large change's direction, and not its size. The other quantities are unchecked. No measured shift was compared for Pr.", "limits": "There is no silicon channel, gate metal or fixed charge, and the layer was put at the interface by hand. The potentials have no explicit long-range electrostatics. PET-MAD's energies favour large dipoles more than r²SCAN's do, so it probably exaggerates differences between layers. The slab's free faces can set its gap. The melt's height is fixed by an assumed volume for each oxide, which the added thickness mostly repeats.", "note": "This is one small glass. Its step scatters from glass to glass by 0.6 to 1.2 V, depending on the layer, so only the mean of many is a prediction. A state's shares are as our DFT code divides it among the atoms, and another division would give other shares.", "caution": "Some of these results are doubtful; see the notes after them.", "zero_of_the_shifts": "The blank only adds HfO₂ to HfO₂, which should shift nothing, yet its vacuum step lies 0.26 ± 0.05 V from that of the stack with no layer, for an unknown cause. So the zero of these shifts is unsure by about that much, and those from the blank were mostly more negative than the measured ones.", "threshold_shift_of_all_cells_V": {"mean": -0.412, "standard_error": 0.072, "cells": 128, "mean_from_the_stack_with_no_layer": -0.147}, "r2SCAN": {"vacuum_step_hafnia_less_silica_eV": -1.37, "slab_gap_eV": 4.301, "highest_filled_state_shares": {"Si": 0.0, "O": 0.95, "Hf": 0.03, "Pr": 0.01, "Mg": 0.01}, "lowest_empty_state_shares": {"Si": 0.0, "O": 0.4, "Hf": 0.6, "Pr": 0.0, "Mg": 0.0}, "threshold_shift_V": -0.156, "largest_force_left_eV_per_angstrom": 0.115, "dopants": {"Mg": {"effective_coordination_number": 4.19, "oxygen_bond_angstrom": 2.015, "share_of_its_oxygens_on_Si": 0.54, "share_of_its_oxygens_on_Hf": 0.5}, "Pr": {"effective_coordination_number": 5.47, "oxygen_bond_angstrom": 2.436, "share_of_its_oxygens_on_Si": 0.46, "share_of_its_oxygens_on_Hf": 0.62}}, "Si_O_Si_bridges": 42, "oxygens_on_one_Si": 12, "O_O_bonds": 0}, "structure_from_the_learned_potentials": {"cell_angstrom": [10.5, 10.5, 28.0], "elements": "Si Si O O Si O Si O Si Si O O O O O O Si O O Si O O Si O O O O O Si O O O O Si O O Si Si O O Si O Si Si O O Si Si O O O O O O Si O O O O O O O Si O O Si O Si Si O O Si O O O Hf Hf O Hf Hf O Hf Hf O O O O O O Hf O O O O O O O O O Hf Hf O O O Hf Hf O O O Hf O O O O Hf O Hf O O Hf Hf O Hf Hf Hf Hf O O O O O Hf O Hf O O O O O Hf O O O Hf Pr Mg Mg O Mg Mg Mg O Mg O O O Pr O O O O", "tags": "10101111000111100010000110110000000110011110001110101001110001100001000111221222111212212211122122212112111212222121112212112121112222112121112211111111111111111", "positions_angstrom": [[3.46, 6.49, 13.405], [3.743, 7.962, 6.073], [0.482, 4.706, 13.26], [6.683, 7.696, 7.968], [7.978, 9.802, 10.919], [1.157, 7.808, 9.425], [8.865, 1.536, 12.957], [2.731, 5.639, 9.151], [7.82, 4.75, 7.126], [2.595, 2.684, 7.402], [5.491, 1.182, 6.239], [4.521, 0.885, 10.721], [9.29, 6.927, 10.328], [4.93, 1.016, 13.446], [6.579, 9.9, 10.06], [7.615, 5.301, 8.644], [2.109, 6.927, 8.382], [10.08, 1.79, 8.238], [6.53, 6.747, 10.423], [6.416, 6.373, 8.852], [4.412, 10.348, 8.201], [3.906, 3.559, 7.721], [4.159, 0.345, 6.665], [6.743, 5.871, 15.339], [8.268, 0.722, 11.651], [9.396, 4.462, 6.962], [5.58, 4.026, 12.891], [8.508, 3.098, 12.981], [6.806, 7.455, 6.356], [1.114, 6.364, 7.25], [6.284, 1.548, 8.735], [2.072, 2.208, 8.838], [2.573, 7.153, 5.22], [4.028, 4.717, 8.842], [5.128, 5.672, 8.189], [0.066, 3.272, 10.454], [10.032, 8.12, 9.496], [6.64, 1.864, 7.17], [7.368, 5.939, 6.1], [4.189, 7.952, 13.449], [0.712, 5.996, 14.245], [3.538, 5.507, 12.125], [0.912, 0.318, 12.013], [9.496, 8.738, 6.428], [3.752, 9.564, 5.772], [1.523, 3.654, 6.729], [3.949, 1.218, 12.211], [0.572, 2.084, 9.527], [4.584, 4.088, 10.245], [0.493, 5.216, 5.033], [7.805, 8.48, 11.907], [6.892, 3.44, 6.893], [1.523, 5.492, 15.555], [9.544, 8.254, 7.989], [1.056, 6.641, 5.658], [9.354, 9.478, 10.107], [0.5, 9.421, 12.636], [2.538, 0.376, 12.483], [3.296, 7.754, 7.637], [2.926, 1.389, 6.511], [8.011, 1.134, 6.772], [0.815, 0.738, 10.472], [4.374, 4.143, 11.847], [10.473, 7.84, 5.475], [5.292, 7.533, 5.74], [9.605, 1.288, 6.744], [10.063, 10.273, 6.363], [5.414, 0.378, 9.437], [0.107, 3.94, 6.024], [7.954, 8.522, 5.886], [10.096, 2.412, 5.636], [7.933, 6.951, 11.283], [3.337, 9.045, 18.83], [5.93, 9.279, 19.292], [1.872, 3.988, 21.15], [8.591, 0.487, 22.532], [6.887, 2.149, 17.586], [4.59, 7.493, 20.957], [3.345, 0.49, 22.542], [6.006, 2.239, 21.432], [5.507, 4.066, 17.224], [1.504, 2.161, 17.039], [1.695, 5.447, 17.517], [9.842, 3.992, 20.946], [0.53, 2.192, 19.231], [9.841, 0.49, 20.95], [4.641, 2.243, 22.908], [2.847, 3.588, 17.741], [4.59, 0.493, 20.954], [0.758, 5.74, 21.432], [5.576, 0.398, 17.299], [3.691, 8.312, 16.214], [8.418, 2.262, 19.147], [9.839, 7.491, 20.947], [1.871, 7.492, 21.152], [5.914, 7.396, 17.326], [9.889, 2.242, 22.906], [7.449, 9.24, 22.956], [7.448, 5.735, 22.961], [6.878, 9.276, 17.442], [6.005, 9.24, 21.434], [1.009, 7.488, 17.465], [5.876, 5.628, 19.281], [2.198, 2.24, 22.967], [6.96, 5.55, 17.37], [9.733, 0.638, 18.81], [0.3, 3.872, 17.271], [2.199, 9.24, 22.967], [8.088, 0.432, 17.539], [3.343, 7.49, 22.544], [7.12, 0.489, 21.14], [4.591, 3.997, 20.956], [1.87, 0.49, 21.154], [1.431, 9.454, 15.256], [0.758, 2.239, 21.436], [2.169, 2.485, 15.187], [5.276, 7.497, 15.321], [3.375, 5.946, 18.506], [9.89, 9.236, 22.906], [8.594, 7.486, 22.533], [9.499, 3.965, 18.792], [7.447, 2.237, 22.955], [4.372, 0.243, 18.868], [9.951, 7.478, 18.776], [0.757, 9.239, 21.435], [2.171, 9.196, 17.104], [7.121, 3.99, 21.142], [8.172, 5.722, 12.267], [5.459, 2.26, 19.194], [3.37, 2.826, 12.28], [7.117, 7.488, 21.148], [3.343, 3.989, 22.543], [9.889, 5.737, 22.903], [8.594, 3.987, 22.531], [0.533, 5.645, 19.262], [6.555, 9.123, 15.377], [4.64, 5.74, 22.918], [8.593, 5.886, 18.6], [2.197, 5.74, 22.963], [4.403, 4.226, 18.887], [8.708, 8.378, 17.478], [8.061, 3.83, 17.26], [4.642, 9.242, 22.913], [6.003, 5.737, 21.439], [4.496, 3.308, 15.106], [2.289, 8.977, 13.59], [4.577, 7.475, 18.946], [0.261, 0.547, 17.077], [7.312, 4.649, 13.652], [1.366, 2.986, 13.497], [9.641, 4.354, 11.783], [4.124, 5.768, 14.699], [6.451, 0.512, 14.608], [2.854, 0.728, 17.598], [0.093, 1.516, 12.879], [6.402, 2.213, 15.599], [9.708, 9.158, 14.99], [8.416, 0.6, 14.188], [0.217, 9.327, 19.308], [1.89, 6.951, 13.49], [9.968, 6.945, 14.541]]}, "structure_after_r2SCAN": {"cell_angstrom": [10.5, 10.5, 28.0], "elements": "Si Si O O Si O Si O Si Si O O O O O O Si O O Si O O Si O O O O O Si O O O O Si O O Si Si O O Si O Si Si O O Si Si O O O O O O Si O O O O O O O Si O O Si O Si Si O O Si O O O Hf Hf O Hf Hf O Hf Hf O O O O O O Hf O O O O O O O O O Hf Hf O O O Hf Hf O O O Hf O O O O Hf O Hf O O Hf Hf O Hf Hf Hf Hf O O O O O Hf O Hf O O O O O Hf O O O Hf Pr Mg Mg O Mg Mg Mg O Mg O O O Pr O O O O", "tags": "10101111000111100010000110110000000110011110001110101001110001100001000111221222111212212211122122212112111212222121112212112121112222112121112211111111111111111", "positions_angstrom": [[3.376, 6.356, 13.203], [3.743, 7.962, 6.073], [0.386, 4.661, 13.013], [6.683, 7.696, 7.968], [7.94, 9.751, 10.855], [1.154, 7.796, 9.426], [8.821, 1.461, 12.828], [2.732, 5.635, 9.149], [7.82, 4.75, 7.126], [2.595, 2.684, 7.402], [5.491, 1.182, 6.239], [4.522, 0.817, 10.675], [9.264, 6.899, 10.304], [4.792, 0.926, 13.38], [6.56, 9.821, 9.98], [7.615, 5.301, 8.644], [2.109, 6.927, 8.382], [10.08, 1.79, 8.238], [6.492, 6.753, 10.413], [6.416, 6.373, 8.852], [4.412, 10.348, 8.201], [3.906, 3.559, 7.721], [4.159, 0.345, 6.665], [6.7, 5.733, 15.057], [8.177, 0.706, 11.517], [9.396, 4.462, 6.962], [5.504, 3.86, 12.775], [8.48, 3.019, 12.85], [6.806, 7.455, 6.356], [1.114, 6.364, 7.25], [6.284, 1.548, 8.735], [2.072, 2.208, 8.838], [2.573, 7.153, 5.22], [4.028, 4.717, 8.842], [5.128, 5.672, 8.189], [0.094, 3.199, 10.464], [10.027, 8.094, 9.493], [6.64, 1.864, 7.17], [7.368, 5.939, 6.1], [4.153, 7.791, 13.181], [0.627, 5.935, 13.992], [3.432, 5.336, 11.958], [0.845, 0.201, 11.884], [9.496, 8.738, 6.428], [3.752, 9.564, 5.772], [1.523, 3.654, 6.729], [3.856, 1.108, 12.115], [0.582, 2.039, 9.504], [4.627, 3.993, 10.163], [0.493, 5.216, 5.033], [7.782, 8.453, 11.878], [6.892, 3.44, 6.893], [1.478, 5.366, 15.247], [9.544, 8.254, 7.989], [1.056, 6.641, 5.658], [9.331, 9.446, 10.082], [0.41, 9.299, 12.467], [2.474, 0.232, 12.328], [3.296, 7.754, 7.637], [2.926, 1.389, 6.511], [8.011, 1.134, 6.772], [0.803, 0.643, 10.352], [4.311, 4.002, 11.734], [10.473, 7.84, 5.475], [5.292, 7.533, 5.74], [9.605, 1.288, 6.744], [10.063, 10.273, 6.363], [5.428, 0.35, 9.405], [0.107, 3.94, 6.024], [7.954, 8.522, 5.886], [10.096, 2.412, 5.636], [7.905, 6.923, 11.258], [3.324, 8.884, 18.535], [5.902, 9.137, 18.938], [1.819, 3.811, 20.785], [8.538, 0.31, 22.166], [6.865, 2.0, 17.244], [4.537, 7.316, 20.591], [3.292, 0.312, 22.176], [5.952, 2.062, 21.066], [5.478, 3.917, 16.894], [1.446, 1.979, 16.667], [1.664, 5.259, 17.186], [9.789, 3.814, 20.58], [0.494, 2.014, 18.877], [9.788, 0.313, 20.584], [4.588, 2.066, 22.542], [2.844, 3.406, 17.328], [4.537, 0.316, 20.588], [0.705, 5.562, 21.066], [5.519, 0.233, 16.907], [3.671, 8.12, 15.933], [8.389, 2.102, 18.797], [9.786, 7.314, 20.581], [1.818, 7.314, 20.786], [5.882, 7.238, 17.02], [9.836, 2.065, 22.54], [7.396, 9.063, 22.59], [7.395, 5.558, 22.595], [6.833, 9.113, 17.103], [5.952, 9.062, 21.068], [0.984, 7.294, 17.142], [5.831, 5.451, 18.938], [2.145, 2.063, 22.602], [6.925, 5.396, 17.071], [9.683, 0.481, 18.45], [0.271, 3.694, 16.924], [2.146, 9.063, 22.601], [8.027, 0.264, 17.202], [3.29, 7.312, 22.178], [7.067, 0.312, 20.775], [4.538, 3.82, 20.591], [1.817, 0.312, 20.788], [1.426, 9.351, 15.021], [0.705, 2.062, 21.07], [2.106, 2.345, 14.836], [5.261, 7.329, 15.016], [3.335, 5.765, 18.181], [9.837, 9.059, 22.541], [8.541, 7.309, 22.167], [9.469, 3.807, 18.436], [7.394, 2.06, 22.589], [4.34, 0.094, 18.503], [9.923, 7.316, 18.416], [0.704, 9.062, 21.069], [2.162, 8.982, 16.829], [7.068, 3.812, 20.776], [8.087, 5.645, 12.182], [5.417, 2.078, 18.84], [3.277, 2.708, 12.125], [7.064, 7.31, 20.782], [3.29, 3.812, 22.177], [9.836, 5.56, 22.538], [8.54, 3.81, 22.165], [0.489, 5.462, 18.91], [6.523, 8.956, 15.056], [4.587, 5.563, 22.552], [8.565, 5.737, 18.266], [2.144, 5.563, 22.597], [4.356, 4.049, 18.53], [8.686, 8.24, 17.129], [8.031, 3.685, 16.934], [4.589, 9.065, 22.547], [5.95, 5.56, 21.074], [4.399, 3.147, 14.875], [2.245, 8.85, 13.363], [4.531, 7.304, 18.596], [0.118, 0.453, 16.675], [7.253, 4.482, 13.52], [1.29, 2.958, 13.183], [9.528, 4.31, 11.629], [4.049, 5.616, 14.48], [6.387, 0.376, 14.402], [2.772, 0.542, 17.283], [0.034, 1.398, 12.737], [6.413, 2.119, 15.287], [9.673, 9.115, 14.807], [8.374, 0.496, 14.029], [0.204, 9.169, 18.925], [1.824, 6.866, 13.247], [9.906, 6.887, 14.327]]}, "notes_on_the_results": {"known_limit": "Where our DFT code holds a lanthanide's 4f shell in the core, it uses pslibrary's PAW files with an added f projector. That projector was set by agreement with VASP, so a repeat in VASP isn't wholly independent. "}, "run_times": ["melt and quench of 2 cells with the learned potential PET-MAD, 64 runs (161 atoms): 2,188 to 4,863 s each on 4 vCPUs (AMD EPYC, Intel Xeon).", "r²SCAN relaxation in our DFT code, 128 runs (161 atoms): 121 to 919 s each on 16 vCPUs (AMD EPYC, Intel Xeon).", "HSE06 single point in our DFT code, 4 runs (161 atoms): 596 to 662 s each on 16 vCPUs (AMD EPYC)."]}